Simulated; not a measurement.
{"formula": "ZnSe", "space_group": "P6_3mc", "property": "quasiparticle band gap", "method": {"name": "G₀W₀ from r²SCAN, without phonons or spin–orbit coupling, but for the values that name the coupling", "program": "dft", "known_error": "In our tests on 44 semiconductors without heavy atoms, none an oxide, G₀W₀ from r²SCAN missed the measured band gap by 0.15 eV on average, and was more often too wide."}, "notes": ["For the gap with spin–orbit coupling, each band edge is moved as the coupling moves it in r²SCAN.", "The DFT code gives the quasiparticle levels, and our own scripts extrapolate them in plane waves and k-points and interpolate them onto a denser mesh of k-points.", "The remaining notes are on the crystal's structure and ground state.", "A crystal with this formula and space group has been made, but this one began from another, predicted structure, and needn't have the same arrangement of atoms."], "values": {"band_gap_eV": 2.7, "gap_type": "direct", "valence_top_at": "Γ", "conduction_bottom_at": "Γ", "least_direct_gap_eV": 2.7, "numerical_error_eV": 0.06, "quasiparticle_weight_at_valence_top": 0.78, "quasiparticle_weight_at_conduction_bottom": 0.81, "gap_between_the_same_states_in_r²SCAN_eV": 1.88, "gap_between_the_same_states_with_bare_exchange_eV": 8.6, "band_gap_with_spin_orbit_eV": 2.58, "least_direct_gap_with_spin_orbit_eV": 2.58}, "measured": ["Measured on ZnSe (F-43m): band gap 2.6 eV (0 K).", "Measured on ZnSe (cubic, F-43m): band gap 2.6 eV.", "Measured on ZnSe (F-43m): band gap 2.8 eV (bulk).", "Measured on ZnSe (zincblende, F-43m): band gap 2.7 eV (298 K).", "Measured on ZnSe (F-43m): band gap 2.7 eV (bulk).", "Measured on ZnSe (F-43m): band gap 2.58 eV (298 K)."], "structure": {"cell": {"a": 4.005, "c": 19.65}, "sites": [["Zn", "2a", 0, 0, 0], ["Zn", "2b", "1/3", "2/3", 0.1669], ["Zn", "2b", "1/3", "2/3", 0.8333], ["Se", "2a", 0, 0, 0.1251], ["Se", "2b", "1/3", "2/3", 0.2917], ["Se", "2b", "1/3", "2/3", 0.9581]], "relaxed_in": "r²SCAN", "starting_structure": "a calculated one from the Alexandria database"}, "ground_state": {"method": "r²SCAN", "program": "dft", "energy_above_hull_meV_per_atom": 0, "band_gap_eV": 1.88, "magnetic_order": "none"}, "notes_on_the_results": {"notes": ["On 25 k-points, with the screening and the empty bands cut off at 100 eV, G₀W₀'s gap is an unconverged 2.71 eV. Extrapolating the mesh, from 16 and 25 points, changes that by +0.04 eV. Extrapolating the basis, by runs with harder PAW files and cutoffs of up to 260 eV on a coarser mesh, and by a remainder that is fitted to higher cutoffs in small cells, changes it by −0.04 eV. The numerical error is about ±0.06 eV, mostly from the basis."]}, "run_times": {"this_property": ["G₀W₀@r²SCAN quasiparticle energies with their ground state, 5 runs (12 atoms): from 25 s (4 k-points, 704 bands, 100 eV screening cutoff) to 2.7 min (25 k-points, 704 bands, 100 eV screening cutoff) on 4 vCPUs (Intel Xeon), summing to 6.6 min.", "G₀W₀@r²SCAN quasiparticle energies with their ground state (12 atoms, 4 k-points, 2,706 bands, 260 eV screening cutoff): 57 s on 16 vCPUs (Intel Xeon).", "r²SCAN single point with band energies (12 atoms, 72 k-points, bands at 2 k-points): 16 s on 4 vCPUs (Intel Xeon).", "r²SCAN+SOC single point with band energies (12 atoms, 72 k-points, with a search for the band edges over many further k-points): 21 s on 16 vCPUs (Intel Xeon).", "Together these used 48 vCPU-minutes."]}}